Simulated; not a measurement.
{"formula": "AsTe", "space_group": "I4/mmm", "property": "band gap", "method": {"name": "HSE06, without phonons or spin–orbit coupling, but for the values that name the coupling", "program": "dft", "known_error": "In our tests HSE06 closed several narrow gaps, of up to 0.3 eV, and an optical one of 0.75 eV. A zero can also be false where the real crystal has a lower symmetry."}, "notes": ["The calculation keeps the crystal's symmetry, so it could miss a gap that needs orbitals or charges to order, or atoms to pair."], "caution": "The crystal's structure or ground state is in some doubt; see the notes after the results.", "structure": {"cell": {"a": 5.911, "c": 6.17}, "sites": [["As", "4e", 0, 0, 0.1997], ["Te", "4d", 0, 0.5, 0.25]], "relaxed_in": "r²SCAN+rVV10", "starting_structure": "a calculated one from the Alexandria database"}, "values": {"band_gap_eV": 0.0, "band_gap_with_spin_orbit_eV": 0.0}, "ground_state": {"method": "r²SCAN+rVV10", "program": "dft", "energy_above_hull_meV_per_atom": 114, "band_gap_eV": 0.0, "band_gap_with_spin_orbit_eV": 0.0, "magnetic_order": "none"}, "notes_on_the_results": {"notes": ["When HSE06 is made self-consistent with spin–orbit coupling, there is still no gap.", "The remaining notes are on the crystal's structure and ground state.", "Another structure of this formula, one built by analogy with a form of SbTe, in space group P-3m1, whose strongest bonds, judged by their lengths, form layers, lies 77 meV per atom below the crystal."]}, "run_times": {"this_property": ["HSE06 single point with band energies (4 atoms, 6×6×6 k-mesh, bands at 5 k-points): 19 s on 16 vCPUs (AMD EPYC).", "r²SCAN+SOC single point with band energies (4 atoms, 256 k-points, with a search for the band edges over many further k-points): 7 s on 16 vCPUs (AMD EPYC).", "HSE06+SOC single point with band energies (4 atoms, 6×6×6 k-mesh, bands at 1 k-point): 92 s on 16 vCPUs (AMD EPYC).", "r²SCAN single point, 2 runs (4 atoms): 5 s (5×5×5 k-mesh) and 14 s (1,944 k-points) on 4 vCPUs (Intel Xeon).", "r²SCAN single point with band energies (4 atoms, 8×8×8 k-mesh, bands at 197 k-points): 11 s on 4 vCPUs (Intel Xeon).", "Together these used 33 vCPU-minutes."]}}